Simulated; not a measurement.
{"formula": "ThCu4Si3", "space_group": "P4/mmm", "property": "relaxed structure and formation energy", "method": {"name": "r²SCAN", "program": "our DFT code", "known_error": "On alloys and other crystals with few anions or none in our tests, it missed measured formation enthalpies by 0.05 eV per atom and volumes by 1.5% on average. Its competing phases and elements may have used any of our builds. Put on one zero, their energies agreed within 0.13 meV per atom in nine of ten, but about one magnetic run in fifty ended in another state."}, "notes": ["A learned potential took the relaxation's first steps, and DFT finished it. No distortion of lower symmetry was looked for, except any that an order of spins or orbitals brings, so the crystal may be unstable against one.", "The values with spin–orbit coupling rest on a further run, with no atom moved. All the others leave it out. In our tests on ThN and ThTe, the coupling raised the formation energy by 0.01 eV per atom in our DFT code, but by 0.06 and 0.03 in VASP.", "The hull is built from a list of measured and predicted phases of these elements, in the same method. Most of those were relaxed by a learned potential and then loosely by DFT, which in a few left the potential's cell as it was.", "In our tests the cohesive energies of 22 transition metals missed by 0.4 eV per atom on average, and a compound carries its elements' errors in proportion.", "In our tests the cohesive energies of Th to Cm missed by up to 1 eV per atom.", "The states at the Fermi level are averaged over about 0.1 eV.", "A label such as Si1 counts that element's sites, in the structure's order.", "The formation energy is relative to fcc Th, fcc Cu and diamond Si.", "Our list of phases has no other structure of this formula, so none was compared.", "Thorium has no stable isotope, so this crystal is radioactive."], "values": {"formation_energy_eV_per_atom": -0.379, "energy_above_hull_meV_per_atom": 24, "cohesive_energy_eV_per_atom": 4.82, "band_gap_eV": 0.0, "states_at_fermi_level_per_eV_per_atom": 0.25, "unenhanced_sommerfeld_coefficient_mJ_per_K2_per_mol_of_atoms": 0.6, "density_g_per_cm3": 7.64, "volume_Å3_per_atom": 15.49, "magnetic_order": "none", "formation_energy_with_spin_orbit_eV_per_atom": -0.379, "band_gap_with_spin_orbit_eV": 0.0, "states_at_fermi_level_with_spin_orbit_per_eV_per_atom": 0.25, "dimensions_of_bonding": 3, "is_polar": false, "nearest_neighbours_Å": {"Si–Si": 2.39, "Cu–Si": 2.4, "Th–Si": 3.11}, "neighbours": {"Th": "8 Si at 3.11 Å and 8 Cu at 3.19 Å", "Cu": "4 Si (2 at 2.40 and 2 at 2.41 Å), 5 Cu (1 at 2.57 and 4 at 2.88 Å) and 2 Th at 3.19 Å", "Si1": "8 Cu at 2.41 Å [cube]", "Si2": "1 Si at 2.39 Å, 4 Cu at 2.40 Å and 4 Th at 3.11 Å"}, "lowest_mixture_of_other_formulas": [{"formula": "ThCu9Si4", "space_group": "I4/mcm", "share_of_atoms": 0.5, "formation_energy_eV_per_atom": -0.273, "structure_is_by_analogy": true}, {"formula": "ThCu2Si2", "space_group": "I4/mmm", "share_of_atoms": 0.446, "formation_energy_eV_per_atom": -0.597, "structure_is_from": "the Materials Project"}, {"formula": "Si", "share_of_atoms": 0.054}], "energy_above_that_mixture_meV_per_atom": 24}, "structure": {"cell": {"a": 4.068, "c": 7.49}, "sites": [["Th", "1a", 0, 0, 0], ["Cu", "4i", 0, 0.5, 0.3284], ["Si", "1b", 0, 0, 0.5], ["Si", "2h", 0.5, 0.5, 0.1592]], "relaxed_in": "r²SCAN", "before_relaxation": {"source": "a calculated one from the Alexandria database", "space_group": "P4/mmm", "cell": {"a": 4.08, "c": 7.568}, "sites": [["Th", "1a", 0, 0, 0], ["Cu", "4i", 0, 0.5, 0.3276], ["Si", "1b", 0, 0, 0.5], ["Si", "2h", 0.5, 0.5, 0.1573]]}}, "notes_on_the_results": {"notes": ["The relaxed crystal is itself among the listed phases, one from Alexandria.", "No lower state came from starting with parallel spins."]}, "run_times": {"relaxation_and_ground_state": ["The learned potential PET-MAD, first guess at the structure, which DFT may not use (8 atoms): 12 s on 4 vCPUs (AMD EPYC).", "Our DFT code, r²SCAN single point, 5 runs (8 atoms): from 7 s (64 k-points, spin-polarised) to 13 s (720 k-points) on 4 vCPUs (Intel Xeon), summing to 45 s.", "Our DFT code, r²SCAN relaxation (8 atoms, 294 k-points, 6 steps): 23 s on 4 vCPUs (Intel Xeon).", "Our DFT code, r²SCAN single point with band energies (8 atoms, 384 k-points, bands at 160 k-points): 16 s on 4 vCPUs (Intel Xeon).", "Our DFT code, r²SCAN single point with density of states (8 atoms, 144 k-points, 1,152-point k-mesh for the density of states): 12 s on 4 vCPUs (Intel Xeon).", "Our DFT code, r²SCAN+SOC single point with density of states (8 atoms, 144 k-points, 1,152-point k-mesh for the density of states): 53 s on 16 vCPUs (Intel Xeon).", "Together these used 21 vCPU-minutes."]}}